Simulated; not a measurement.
{"title": "A matched pair for the selective deposition of Co: Co(CO)₃(NO), with BuSH as the inhibitor, on TiN(100) and on Si₃N₄", "precursor": "Co(CO)₃(NO) [tricarbonyl(nitrosyl)cobalt]", "inhibitor": "BuSH [butanethiol]", "co-reactant": "H₂ [hydrogen]", "series": ["Selective deposition: each precursor, after BuSH [butanethiol], on two surfaces. The first is bare TiN(100), and the second is amorphous Si₃N₄ with 4.3 NH₂ and 4.3 NH per nm²"], "method": "Plane-wave PAW DFT, on periodic slabs. Learned potentials quenched any glass and proposed the poses and paths, and r²SCAN+rVV10 refined the lowest, so it gives the structures, bond lengths and charges. The other functionals' energies are single points on those structures, with hybrids only where the slab has a gap. A lower pose or path may exist, and only a few sorts of first reaction were searched. On a layer those were up to three sorts at what is left of the surface, and one attack on the inhibitor.", "known_errors": "Such calculations failed our test of whether they predict a measured selectivity. A kinetic rule, which we fixed beforehand, turned their energies into a call of growth on one surface, on the other, or with no selectivity. It was right for 22 of 50 published cases (44%), where always saying “no selectivity” is right for 25. Of the 25 selective cases it got 6 and had 3 backwards, and it called 9 of the other 25 selective. Where all the functionals agreed it was right for 19 of 38. On 24 further cases it got 11, as does that same guess. This tests the slabs, the energies and that rule together, and says nothing of any one energy's accuracy. The simpler comparisons of rates that are given here weren't tested themselves, and neither they nor the methods' agreement should be read as a forecast of whether or where a film grows. Each surface is one small, ideal patch, which is taken to stay as it is. A rate is that of the most reactive site that was found, however scarce, so a face with few such sites can seem as reactive as one with many. Steps, grain boundaries, dirt, later reactions, the precursor's decomposition in the gas and the growth of nuclei are left out, so a ratio of first steps' rates isn't a film's selectivity. This method's transition states missed our check against measurements: r²SCAN+rVV10 put 18 of 19, mostly of small molecules on silicon and metals, lower against the gas than experiments do, and was off by 0.38 eV on average (76% of their mean size, or 3.7 decades in a rate at 250 °C), and rev-vdW-DF2 by 0.30 eV (59%). A second check judged r²SCAN+rVV10's mean errors by pass marks that we fixed beforehand. Its measurements are mostly of small molecules, and its desorptions mostly of weakly bound ones, near 200 K. The 55 free-energy barriers to desorption from metals were 22% off, mostly too high, which passes, but is no better than guessing one value for all (rev-vdW-DF2 was 30% off, mostly too low, and misses). Without Au and Ag r²SCAN+rVV10's error is 32%, which would miss. The 31 on bare oxides and graphite were 18% off, which passes (rev-vdW-DF2 was 29% off, and misses). The 20 prefactors of desorption were 1.5 decades off, mostly too high, which only just passes, but is no better than guessing one value for all. The 16 free-energy barriers to a first reaction on metals were 26% off, mostly too low, which misses (rev-vdW-DF2 was 26% off, mostly too low, and misses). The 14 free-energy barriers to a layer's decomposition on metals were 51% off, mostly too high, which misses, and is no better than guessing one value for all (rev-vdW-DF2 was 50% off, and misses). The worst was four times too high, in a perfect layer that left its fragments no free site, and 3 more layers gave no value. The 10 chances that a precursor reacts at a collision were 4.2 decades off, too high in 8, which misses, and is no better than guessing one value for all (rev-vdW-DF2 was 4.0 decades off, too high in 8, and misses). About half of those references are our estimates from the dose that saturates a face, whereas the calculation is for its best site. The 12 chances that H₂ or CH₄ reacts at a collision with a metal were 1.6 decades off, too high in 12, which passes (rev-vdW-DF2 was 1.0 decades off, too high in 10, and passes). The 43 full layers' densities were 27% off, which misses. On metals the outcome was right for 42 of 43 molecules that react on heating, and 18 of 27 that leave whole, which misses. Another 5 of its slowest cases hadn't ended. No rate was checked for a precursor of Mo, Ru or Hf, on a native oxide, or for any precursor on a layer. The Si₃N₄ slab isn't in its lowest form. The values here count from the slab as it was prepared, unless they say otherwise.", "definitions": "Energies are electronic ones, in eV, with no zero-point term. A binding energy, a top and a reaction energy count from the surface and the molecule apart, and are negative where they lie lower. A reaction's top is its highest saddle, or what stands in for one, and its products may lie higher still. Its barrier is that top above the whole molecule's bound state, as it's given. No barrier was searched between that state and the gas or a path's start, so the desorption barrier is taken as the binding's size. A reaction's values are those of the site where its path was followed, and its product may lie lower at another. A table of the fastest reaction's rates takes each method's own fastest at each temperature. But on a layer each reaction's way in from the gas was followed too, and gives the top where it's the harder step. A layer's loss counts from the intact layer, with any co-reactant apart. It's that of one of the better-held molecules, so a weaker one may go sooner, and the last ones later. A method that has no value for it is given r²SCAN+rVV10's in the fates. Those and the uptakes are a freshly dosed layer's, before any co-reactant. A star marks what is bound to the surface, and ·H a molecule or ligand that has taken up a hydrogen.", "rates": {"about": "Rates are by transition-state theory, from each named method's energies on r²SCAN+rVV10's structures, with a value for each temperature. The spread is the range of the methods' logarithms. rev-vdW-DF2 and optB88-vdW are close kin, so their agreement shows little. Gases are ideal, with their translation, rigid rotation, symmetry number and spin. Calculated vibrations are r²SCAN+rVV10's harmonic ones, of the whole molecule and of the surface's light atoms that it engages. A small imaginary one counts as real, and any under 50 cm⁻¹ is raised to that. Vibrations from the clean face are r²SCAN+rVV10's harmonic ones for the same sort of state without the inhibitor, so they leave out any entropy that crowding takes. Estimated vibrations come from a rule of ours, which turns a gas's rigid motions into soft vibrations and is fitted to calculated ones, so their prefactors are only typical ones. On 919 calculated states, most of them outside that fit, it misses the free energy's thermal part by 12% on average (about 13-fold in a rate at 280 °C), and by far more with bulky ligands, so it's shifted to match a like calculated state where there is one. Every site is taken to cover 0.2 nm², to match the calculated one, to ignore its neighbours and to trap each molecule that strikes it while it's empty. Desorption follows from that by detailed balance. “At once” marks a constant over kT/h, about 10¹³ s⁻¹, where this theory fails and no spread is given. A reaction's rate is how fast an unreacted site is converted for good, if that were its only reaction. A product can fall back until its by-product leaves, or until a further step uses it up, which is assumed to take a second. Only the time that a site spends unreacted is counted, so a rate can exceed that step's. A layer's group that leaves as a molecule counts as lost only once it's in the gas. An H atom that splits off an arriving molecule on a metal is assumed not to return. The rate includes the wait for a molecule, so it can't exceed the collisions, and methods that all reach that limit may still differ on the barrier. Tunnelling, other conformers and a weakly bound molecule's free gliding are left out, so the spread isn't the whole error. These are single steps on an ideal face, and not rates of growth.", "celsius": [150, 250, 350], "pressures_Pa": {"precursor": 10, "inhibitor": 100, "co-reactant": 100}}, "surfaces": {"TiN(100)": {"is": "bare TiN(100)", "work_function_eV": {"r²SCAN+rVV10": 2.79}}, "Si₃N₄": {"is": "amorphous Si₃N₄ with 4.3 NH₂ and 4.3 NH per nm²", "note": "This is one patch of 1.2 nm² of one glass, whose sites differ from each other and from other patches'. Its top has tetrahedra that share an edge, which may be unusually reactive.", "its_form_here": "These are the values of another form of the surface, 0.02 eV below the prepared one in r²SCAN+rVV10, to which it relaxed once a molecule was taken off.", "slab's_band_edges_from_the_vacuum_eV": {"r²SCAN+rVV10": {"highest_filled": -4.76, "lowest_empty": -0.85}, "HSE06-D3(BJ)": {"highest_filled": -5.39, "lowest_empty": -0.78}}}}, "precursor_on_the_clean_surfaces": {"TiN(100)": {"cell": "1.16 nm², 104 atoms before the gas, 3×3 k-points and 540 eV", "doubts": ["Some of these results are doubtful; see the notes after them."], "whole_molecule": {"held_by": "1 bond between its N and the face's Ti, 3 bonds between its O and the face's Ti and 1 bond between its Co and the face's Ti", "shortest_distances_Å": {"its N to the face's Ti": 1.87, "its O to the face's Ti": 1.91, "its Co to the face's Ti": 2.92}, "its_most_stretched_bond": "Co–N, by 23%", "bader_charge_of_the_bound_molecule_e": -1.91, "binding_energy_eV": {"r²SCAN+rVV10": -2.66, "rev-vdW-DF2": -1.92, "optB88-vdW": -2.23, "spread": "0.74 eV (28%)"}, "vibrations": "calculated", "desorption": {"log10_prefactor_per_second_at_250_C": 20.1, "log10_rate_constant_per_second": {"r²SCAN+rVV10": [-11.2, -5.2, -1.1], "rev-vdW-DF2": [-2.4, 1.9, 4.8], "optB88-vdW": [-6.1, -1.0, 2.3], "spread": [8.8, 7.1, 5.9]}}}, "fastest_reaction_by_r²SCAN+rVV10_at_250_C": {"equation": "Co(CO)₃(NO) → O* + C₃CoNO₃*", "doubts": ["Some of these results are doubtful; see the notes after them."], "sort": "scission of its N–O bond", "lengths_at_its_top_Å": {"N–O, parting": 1.9}, "bader_charge_of_the_gas's_atoms_at_its_end_e": -2.54, "barrier_eV": {"r²SCAN+rVV10": 0.71, "rev-vdW-DF2": 0.68, "optB88-vdW": 0.58, "spread": "0.13 eV (18%)"}, "reaction_energy_eV": {"r²SCAN+rVV10": -3.5, "rev-vdW-DF2": -2.59, "optB88-vdW": -3.04, "spread": "0.91 eV (26%)"}, "vibrations": "calculated", "log10_prefactor_per_second_at_250_C": 14.0, "notes_on_the_results": {"doubts": ["Its reaction energy is that of a lower form of the product, to which no way was calculated."]}}, "log10_rate_of_the_fastest_reaction_per_site_per_second": {"r²SCAN+rVV10": [4.3, 4.2, 4.2], "rev-vdW-DF2": [4.3, 4.2, 4.2], "optB88-vdW": [4.3, 4.2, 4.2], "spread": [0.0, 0.0, 0.0]}, "other_reactions": [{"equation": "Co(CO)₃(NO) → Co(CO)₂(NO)* + CO*", "doubts": ["Some of these results are doubtful; see the notes after them."], "r²SCAN+rVV10": {"reaction_energy_eV": -2.22}, "notes_on_the_results": {"doubts": ["Its top is a constrained structure, and no saddle.", "At 250 °C its product mostly falls back.", "Its reaction energy is that of a lower form of the product, to which no way was calculated."]}}, {"equation": "Co(CO)₃(NO) → Co(CO)₃* + NO*", "doubts": ["Some of these results are doubtful; see the notes after them."], "r²SCAN+rVV10": {"reaction_energy_eV": -2.93}, "notes_on_the_results": {"doubts": ["Its saddle is very loose, or another motion's.", "Its reaction energy is that of a lower form of the product, to which no way was calculated."]}}], "notes_on_the_results": {"doubts": ["The bound molecule has a bond far longer than in the gas (Co–N, by 23%), so it's only loosely called whole.", "The program warned of the electronic state or energy of the bound molecule (density in vacuum)."]}}, "Si₃N₄": {"cell": "1.16 nm², 105 atoms before the gas, 1×1 k-points and 540 eV", "whole_molecule": {"held_by": "no bond or hydrogen bond, going by distances", "shortest_distances_Å": {"its O to the face's H": 2.46}, "bader_charge_of_the_bound_molecule_e": -0.03, "binding_energy_eV": {"r²SCAN+rVV10": -0.54, "rev-vdW-DF2": -0.42, "optB88-vdW": -0.61, "HSE06-D3(BJ)": -0.6, "ωB97M-V": -0.59, "spread": "0.19 eV (35%)"}, "vibrations": "calculated", "desorption": {"log10_prefactor_per_second_at_250_C": 16.8, "log10_rate_constant_per_second": {"r²SCAN+rVV10": [11.7, 12.7, "at once"], "rev-vdW-DF2": ["at once", "at once", "at once"], "optB88-vdW": [10.9, 12.0, 12.8], "HSE06-D3(BJ)": [11.0, 12.1, 12.9], "ωB97M-V": [11.1, 12.2, 13.0]}}}, "fastest_reaction_by_r²SCAN+rVV10_at_250_C": {"equation": "Co(CO)₃(NO) → Co(CO)₂(NO)* + CO", "sort": "loss of its CO to the gas", "lengths_at_its_top_Å": {"Co–C, parting": 2.47, "Co–N, forming": 2.23}, "barrier_eV": {"r²SCAN+rVV10": 1.11, "rev-vdW-DF2": 1.03, "optB88-vdW": 1.0, "HSE06-D3(BJ)": 0.99, "ωB97M-V": 0.95, "spread": "0.16 eV (14%)"}, "top_eV": {"r²SCAN+rVV10": 0.57, "rev-vdW-DF2": 0.62, "optB88-vdW": 0.39, "HSE06-D3(BJ)": 0.39, "ωB97M-V": 0.37, "spread": "0.25 eV (44%)"}, "reaction_energy_with_the_by_product_in_the_gas_eV": {"r²SCAN+rVV10": 0.29, "rev-vdW-DF2": 0.33, "optB88-vdW": 0.17, "HSE06-D3(BJ)": 0.03, "ωB97M-V": -0.08, "spread": "0.41 eV (141%)"}, "desorption_barrier_of_the_by_product_eV": {"r²SCAN+rVV10": 0.23, "rev-vdW-DF2": 0.19, "optB88-vdW": 0.27, "HSE06-D3(BJ)": 0.24, "ωB97M-V": 0.23, "spread": "0.08 eV (35%)"}, "vibrations": "calculated", "log10_prefactor_per_second_at_250_C": 12.8}, "log10_rate_of_the_fastest_reaction_per_site_per_second": {"r²SCAN+rVV10": [-7.5, -6.1, -5.1], "rev-vdW-DF2": [-8.1, -6.6, -5.5], "optB88-vdW": [-4.4, -3.7], "HSE06-D3(BJ)": [-4.4, -3.6], "ωB97M-V": [-5.1, -4.2, -3.5]}}}, "inhibitor_on_the_clean_surfaces": {"TiN(100)": {"cell": "1.16 nm², 104 atoms before the gas, 3×3 k-points and 510 eV", "whole_molecule": {"held_by": "1 bond between its S and the face's Ti", "shortest_distances_Å": {"its S to the face's Ti": 2.68}, "bader_charge_of_the_bound_molecule_e": -0.04, "binding_energy_eV": {"r²SCAN+rVV10": -1.06, "rev-vdW-DF2": -0.93, "optB88-vdW": -1.07, "spread": "0.14 eV (13%)"}, "vibrations": "calculated", "desorption": {"log10_prefactor_per_second_at_250_C": 17.6, "log10_rate_constant_per_second": {"r²SCAN+rVV10": [6.0, 8.3, 9.8], "rev-vdW-DF2": [7.6, 9.6, 10.8], "optB88-vdW": [5.9, 8.2, 9.7], "spread": [1.7, 1.4, 1.1]}}}, "fastest_reaction_by_r²SCAN+rVV10_at_250_C": {"equation": "BuSH → SBu* + H*, by S–H scission, with the H going to the face's N", "doubts": ["Some of these results are doubtful; see the notes after them."], "sort": "scission of its S–H bond at the face's N", "lengths_at_its_top_Å": {"S–H, parting": 1.55, "H–N, forming": 1.45}, "bader_charge_of_the_gas's_atoms_at_its_end_e": -0.27, "barrier_eV": {"r²SCAN+rVV10": 0.28, "rev-vdW-DF2": 0.32, "optB88-vdW": 0.36, "spread": "0.08 eV (29%)"}, "vibrations": "calculated and estimated", "log10_prefactor_per_second_at_250_C": 13.4, "notes_on_the_results": {"doubts": ["By r²SCAN+rVV10 at 250 °C its H could return within a second, so its rate holds only if that H is carried off."]}}, "other_reactions": [{"equation": "BuSH → SBu* + H*, by S–H scission, on the face's metal atoms"}, {"equation": "BuSH → SH* + C₄H₉*"}]}, "Si₃N₄": {"cell": "1.16 nm², 105 atoms before the gas, 1×1 k-points and 510 eV", "whole_molecule": {"held_by": "1 hydrogen bond between its H and the face's N and 1 hydrogen bond between its S and the face's H", "shortest_distances_Å": {"its H to the face's N": 2.03, "its S to the face's H": 2.5}, "bader_charge_of_the_bound_molecule_e": -0.04, "binding_energy_eV": {"r²SCAN+rVV10": -0.77, "rev-vdW-DF2": -0.71, "optB88-vdW": -0.87, "HSE06-D3(BJ)": -0.88, "ωB97M-V": -0.77, "spread": "0.17 eV (22%)"}, "vibrations": "calculated", "desorption": {"log10_prefactor_per_second_at_250_C": 17.4, "log10_rate_constant_per_second": {"r²SCAN+rVV10": [9.4, 10.9, 11.9], "rev-vdW-DF2": [10.1, 11.5, 12.4], "optB88-vdW": [8.2, 9.9, 11.1], "HSE06-D3(BJ)": [8.0, 9.8, 11.0], "ωB97M-V": [9.4, 10.9, 11.9], "spread": [2.1, 1.7, 1.4]}}}, "fastest_reaction_by_r²SCAN+rVV10_at_250_C": {"equation": "NH₂* + BuSH → SBu* + NH₃", "sort": "condensation of its S–H with the face's N–H group", "lengths_at_its_top_Å": {"S–H, parting": 2.42, "H–N, forming": 1.02, "Si–S, forming": 2.84}, "barrier_eV": {"r²SCAN+rVV10": 1.05, "rev-vdW-DF2": 0.96, "optB88-vdW": 1.01, "HSE06-D3(BJ)": 1.03, "ωB97M-V": 1.07, "spread": "0.11 eV (10%)"}, "top_eV": {"r²SCAN+rVV10": 0.28, "rev-vdW-DF2": 0.25, "optB88-vdW": 0.14, "HSE06-D3(BJ)": 0.14, "ωB97M-V": 0.3, "spread": "0.16 eV (57%)"}, "reaction_energy_with_the_by_product_in_the_gas_eV": {"r²SCAN+rVV10": -0.19, "rev-vdW-DF2": -0.22, "optB88-vdW": -0.29, "HSE06-D3(BJ)": -0.34, "ωB97M-V": -0.2, "spread": "0.15 eV (79%)"}, "the_same_with_the_product_settled_to_a_lower_form_which_the_rates_do_not_use_eV": {"r²SCAN+rVV10": -0.32, "rev-vdW-DF2": -0.33, "optB88-vdW": -0.42, "HSE06-D3(BJ)": -0.46, "ωB97M-V": -0.36, "spread": "0.14 eV (44%)"}, "desorption_barrier_of_the_by_product_eV": {"r²SCAN+rVV10": 0.54, "rev-vdW-DF2": 0.51, "optB88-vdW": 0.57, "HSE06-D3(BJ)": 0.56, "ωB97M-V": 0.55, "spread": "0.06 eV (11%)"}, "vibrations": "calculated", "log10_prefactor_per_second_at_250_C": 11.6}, "other_reactions": [{"equation": "BuSH → SBu* + H*, by S–H scission, opening one of the face's Si–N bonds", "notes_on_the_results": {"doubts": ["At 250 °C its product mostly falls back."]}}]}}, "inhibitor_layers": {"TiN(100)": {"form": "a layer of C₄H₉S from BuSH, held by S–Ti bonds (BuSH → C₄H₉S* + ½ H₂)", "doubts": ["Some of these results are doubtful; see the notes after them."], "molecules_in_the_cell": 10, "molecules_per_nm2": 5.6, "height_Å": 7.6, "bonds_to_the_face": {"S–Ti": {"for_each_molecule": 1.8, "mean_Å": 2.59}}, "share_of_the_face_hidden_from_above": 1.0, "widest_opening_from_above_Å": 0.1, "widest_opening_with_one_missing_Å": 0.3, "energy_of_adding_the_first_eV": {"r²SCAN+rVV10": -1.57, "rev-vdW-DF2": -1.33, "optB88-vdW": -1.49, "spread": "0.24 eV (15%)"}, "loss_by_heat": {"equation": "C₄H₉S* → C₄H₉* + S*", "doubts": ["Like thiolates on this face pass their alkyl to a neighbour's S, over far lower tops. No such path was calculated here, so the layer may go sooner than this.", "Some of these results are doubtful; see the notes after them."], "reaction_energy_eV": {"r²SCAN+rVV10": 2.25, "rev-vdW-DF2": 2.47, "optB88-vdW": 2.38, "spread": "0.22 eV (10%)"}, "vibrations": "calculated and estimated", "notes_on_the_results": {"doubts": ["By r²SCAN+rVV10 at 250 °C its product mostly falls back, so its rate of crossing is an upper limit on its decomposing by this path.", "A stretch of its way has no located saddle, and a higher one may lie there.", "In C₄H₉S* → C₄H₉* + S* nothing was followed to the gas. Its products lie where the path ended, which may be far above their lowest places. So the molecule may decompose nearly as fast as it crosses that top.", "The layer is crowded, in that its weakest molecule gains up to 0.6 eV less than a lone one in r²SCAN+rVV10. Any one molecule's loss can relieve that, so a fast loss may only thin the layer."]}}, "loss_by_H₂": {"equation": "C₄H₉S* + H₂ → BuSH + H* (one of its paths)", "doubts": ["Some of these results are doubtful; see the notes after them."], "vibrations": "calculated", "notes_on_the_results": {"doubts": ["A stretch of its way has no located saddle, and a higher one may lie there.", "This is of H₂'s binding. No bound state of the whole molecule was found.", "The layer is crowded, in that its weakest molecule gains up to 0.6 eV less than a lone one in r²SCAN+rVV10. Any one molecule's loss can relieve that, so a fast loss may only thin the layer."]}}, "notes_on_the_results": {"doubts": ["The program warned of the cell with 8 molecules (density in vacuum).", "The program warned of the cell with 10 molecules (density in vacuum).", "The program warned of the cell with 11 molecules (density in vacuum)."]}}, "Si₃N₄": {"height_Å": 4.0, "bonds_to_the_face": {"S–Si": {"for_each_molecule": 1.0, "mean_Å": 2.16}}, "share_of_the_face_hidden_from_above": 0.75, "widest_opening_with_one_missing_Å": 5.9, "face's_protons_left_in_the_cell": {"N–H": 9}, "energy_of_adding_the_first_eV": {"r²SCAN+rVV10": -0.42, "rev-vdW-DF2": -0.42, "optB88-vdW": -0.54, "HSE06-D3(BJ)": -0.61, "ωB97M-V": -0.45, "spread": "0.19 eV (45%)"}, "notes_on_the_results": {"doubts": ["By r²SCAN+rVV10 this form wouldn't be taken up in 100 s at 100 Pa and then stay for a second, between 100 and 300 °C, so the layer may not form."]}}}, "precursor_on_a_full_layer": {"TiN(100)": {"cell": "1.78 nm², with 300 atoms in the slab and its layer, 2×2 k-points and a cutoff of 540 eV", "not_searched": ["The clean face's reaction Co(CO)₃(NO) → Co(CO)₂(NO)* + CO* wasn't searched here."], "whole_molecule": {"held_by": "no bond or hydrogen bond, going by distances", "shortest_distances_Å": {"its C to an inhibitor's H": 2.74}, "height_of_its_Co_above_the_undisturbed_layer's_highest_heavy_atom_Å": 3.8, "bader_charge_of_the_bound_molecule_e": -0.01, "binding_energy_eV": {"r²SCAN+rVV10": -0.28, "rev-vdW-DF2": -0.23, "optB88-vdW": -0.36, "spread": "0.13 eV (46%)"}, "vibrations": "estimated", "desorption": {"log10_rate_constant_per_second": {"r²SCAN+rVV10": ["at once", "at once", "at once"], "rev-vdW-DF2": ["at once", "at once", "at once"], "optB88-vdW": ["at once", "at once", "at once"]}}}, "fastest_reaction_by_r²SCAN+rVV10_at_250_C": {"equation": "Co(CO)₃(NO) → O* + C₃CoNO₃*", "doubts": ["Its way in between the inhibitors wasn't followed all the way from the gas, and may have a higher point.", "Some of these results are doubtful; see the notes after them."], "sort": "scission of its N–O bond", "lengths_at_its_top_Å": {"N–O, parting": 1.81}, "barrier_eV": {"r²SCAN+rVV10": 2.32, "rev-vdW-DF2": 2.94, "optB88-vdW": 2.65, "spread": "0.62 eV (27%)"}, "reaction_energy_eV": {"r²SCAN+rVV10": 0.37, "rev-vdW-DF2": 1.28, "optB88-vdW": 0.75, "spread": "0.91 eV (246%)"}, "vibrations": "from the clean face and estimated", "log10_prefactor_per_second_at_250_C": 10.6, "notes_on_the_results": {"doubts": ["Its saddle wasn't followed down to the reactants and the products.", "The search met a form of the layer that lies 0.61 eV below the one that it was given, and its energies count from that.", "The search moved inhibitors by up to 2.2 Å across the face, and the energies include that. No barrier to those moves was calculated, so the layer may block more than this shows."]}}, "log10_rate_of_the_fastest_reaction_per_site_per_second": {"r²SCAN+rVV10": [-26.4, -21.8, -18.8], "rev-vdW-DF2": [-34.3, -28.1, -23.9], "optB88-vdW": [-29.2, -24.0, -21.5], "spread": [7.9, 6.3, 5.1]}, "notes_on_the_results": {"doubts": ["The search met a form of the layer that lies 0.61 eV below the one that it was given, and its energies count from that."]}}, "Si₃N₄": "It wasn't calculated, since this layer isn't shown to stay at any of these temperatures, by any of the methods."}, "precursor_on_a_layer_with_one_molecule_missing": {"Si₃N₄": "It wasn't calculated, since this layer isn't shown to stay at any of these temperatures, by any of the methods."}, "run_times": {"about": "Measured hours of all the calculations that this pair draws on, most of which other records share. A card is a GPU.", "programs": ["dft", "dft", "PET-MAD-S 1.6.0", "simple-dftd3 1.7"], "r²SCAN+rVV10": {"core_hours": 3215.43}, "rev-vdW-DF2": {"core_hours": 218.95}, "optB88-vdW": {"core_hours": 232.01}, "HSE06-D3(BJ)": {"core_hours": 9.78, "card_hours": 0.07}, "ωB97M-V": {"core_hours": 32.79, "card_hours": 0.13}, "searches, and other runs": {"core_hours": 1116.25, "card_hours": 0.29}}}